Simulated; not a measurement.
{"formula": "SmZnSn", "space_group": "P6_3/mmc", "property": "optical response and colour of a metal", "method": {"name": "r²SCAN", "program": "our DFT code", "known_error": "In our tests on 21 metals, its reflectance near 633 nm missed the measured one by 4 percentage points in the median, but by 19 to 28 in copper, TiN and AuAl₂, and in an earlier test by 38 in VN."}, "notes": ["The spectrum is that of independent particles, without local fields or spin–orbit coupling. The free electrons' damping isn't calculated, but taken as 0.1 eV. The transitions between bands are smeared by 0.1 eV, and their lifetimes, which would smooth peaks and dips, are left out.", "A reflectance is a flat surface's at normal incidence, and the colour is that of its mirror reflection in daylight. They and ε are means over polarisations. The film is free-standing and has that mean ε, and the sunlight is AM1.5G. The sphere is far smaller than the wavelength, and a value for a range is a mean over photon energy.", "The 4f electrons of Sm are held in the core, so every transition from or to them is missing.", "The lowest plasmon is taken as the first energy at which ε₁ rises through zero with an ε₂ under 2, or under 5 if that zero is sharp. The strongest peak of energy loss can lie far higher. Over 8 eV ε₁ often grazes zero, so the plasmon can be many eV wide, and another zero could have counted. Its energy hasn't been tested against measurement.", "The remaining notes are on the crystal's structure and ground state.", "Sm is calculated as trivalent, with its 4f electrons held in the core, so their moment and levels are left out. Its PAW file is pslibrary's, regenerated with an added f projector that was set by agreement with VASP.", "The ground state's values with spin–orbit coupling are our DFT code's without it, plus the changes that VASP finds in r²SCAN, since our DFT code can't add it with our PAW files that hold 4f electrons in the core."], "values": {"unscreened_plasma_energy_of_free_electrons_eV": 2.22, "least_unscreened_plasma_energy_over_polarisations_eV": 1.52, "polarisation_of_plasmon_and_onset": "across c", "lowest_plasmon_eV": 13.49, "interband_onset_eV": null, "reflectance_percent": {"450 nm": 50, "550 nm": 48, "633 nm": 56, "650 nm": 57}, "permittivity_at_633_nm": {"ε1": 1.1, "ε2": 24}, "interband_ε2": {"0.5 eV": 3.3, "0.75 eV": 11, "1 eV": 23, "1.25 eV": 27, "1.5 eV": 29, "2 eV": 22, "3 eV": 16, "5 eV": 9.0}, "colour_CIELAB": {"L*": 76, "a*": 5, "b*": 0, "C*": 5}, "sunlight_absorbed_by_an_opaque_piece_percent": 48, "daylight_through_a_10_nm_film_percent": 24, "width_of_hyperbolic_range_eV": 0.04, "absorption_of_a_small_sphere_in_water_um2_per_um3": {"400 to 700 nm": 13, "700 to 1350 nm": 3.1}, "mean_interband_ε2_from_800_to_2500_nm": 19}, "structure": {"cell": {"a": 4.498, "c": 16.429}, "sites": [["Sm", "2a", 0, 0, 0], ["Sm", "2b", 0, 0, 0.25], ["Zn", "4f", "1/3", "2/3", 0.159], ["Sn", "4f", "1/3", "2/3", 0.6157]], "relaxed_in": "r²SCAN", "starting_structure": "a calculated one from the Materials Project"}, "ground_state": {"method": "r²SCAN", "program": "our DFT code", "energy_above_hull_meV_per_atom": 0, "magnetic_order_without_4f_moments": "none"}, "notes_on_the_results": {"notes": ["The free electrons' plasma energy is 2.22 eV (2.5 across c and 1.5 along c). The plasmon is given for light polarised across c, where the crystal conducts best. That polarisation's ε₁ first rises through zero at 0.46 eV, but with an ε₂ of 9.3 that is too damped to count as a plasmon. The lowest zero that is sharp, or has little loss, is the plasmon at 13.49 eV.", "Up to 8 eV, the mean ε₂ of the transitions between bands has a local peak of 31 at 1.6 eV. For light polarised across c, the ε₂ of the transitions between bands is already over 1 at 0.3 eV, the lowest energy that is looked at, so no onset is given. A clear window, in which it stays under 1 just above the plasmon, is looked for only where the plasmon lies under 5 eV.", "At 633 nm, by axis, ε is 4.8 + 24i across c and −6.3 + 23i along c. Depending on the polarisation, it reflects 54% across c and 62% along c, a contrast of 8 points.", "The absorption of a small sphere of it in water has no strong, clear peak between 0.5 and 5 eV, but rises to 59 μm² per μm³ by 5 eV. The sphere's plasmon needs ε₁ near −3.5 and a small ε₂.", "From 2.67 eV to 3.35 eV, ε₁ is negative for one polarisation and positive for another, and that is the widest of several such stretches. But to count as hyperbolic it has to be larger in size than ε₂ in both, and no such range is 0.05 eV wide. Within that stretch it comes nearest at 3.09 eV, where ε is 2.6 + 16i across c and −2.1 + 13i along c."]}, "run_times": {"this_property": ["Our DFT code, r²SCAN single point with independent-particle optics (12 atoms, 300 k-points, 101 empty bands): 22 min on 4 vCPUs (AMD EPYC)."]}}